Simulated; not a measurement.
{"formula": "BaCuScS3", "space_group": "Cmcm", "property": "refractive index and optical absorption", "method": {"name": "r²SCAN by independent particles, moved to HSE06's gap, without excitons, local fields, phonons or spin–orbit coupling", "program": "dft", "known_error": "In our tests on 54 crystals with direct gaps over 1.2 eV, it missed the refractive index measured below the gap by 3% on average, while Abbe numbers were about a quarter too high, and absorption near the edge was often only half the measured."}, "notes": ["The onsets share the error of HSE06's gap. In our tests on 80 compounds of Cu or Ag, HSE06 missed the measured gap by 0.35 eV on average, and was usually too narrow.", "Coordinates of k are in the reciprocal axes of the conventional cell.", "The remaining notes are on the crystal's structure and ground state.", "r²SCAN puts Cu's and Ag's filled d levels too high, so such a compound's gap is typically 0.6 to 1.1 eV too narrow, and can close."], "caution": "Some of these results are doubtful; see the notes after them.", "structure": {"cell": {"a": 3.894, "b": 13.446, "c": 9.805}, "sites": [["Ba", "4c", 0, 0.256, 0.25], ["Cu", "4c", 0, 0.5328, 0.25], ["Sc", "4a", 0, 0, 0], ["S", "4c", 0, 0.9375, 0.25], ["S", "8f", 0, 0.3732, 0.5545]], "relaxed_in": "r²SCAN", "starting_structure": "a calculated one from the Open Quantum Materials Database"}, "values": {"refractive_index_at_long_wavelengths": 2.54, "electronic_permittivity": 6.47, "refractive_index_at_589_nm": 2.77, "refractive_index_at_589_nm_by_polarisation": {"along a": 2.83, "along b": 2.65, "along c": 2.84}, "birefringence_at_long_wavelengths": 0.14, "birefringence_at_589_nm": 0.192, "abbe_number": null, "onset_of_direct_absorption_at_1_per_μm_eV": 2.46, "onset_above_band_gap_eV": 0.69, "onset_of_direct_absorption_at_10_per_μm_eV": 3.19, "direct_absorption_at_589_nm_per_μm": 0.14, "efficiency_of_an_ideal_solar_cell_0.5_μm_thick_by_direct_absorption_percent": 11.5}, "measured": ["The measured optical gap is 2.06 eV, at an unstated temperature, by diffuse reflectance, on a powder, taken here to be of the form with space group Cmcm (Azarapin et al., European Journal of Inorganic Chemistry, 2021).", "A measured optical gap includes the effect of vibrations, which usually narrow it, by as much as 1 eV in the widest gaps. The exciton's binding lowers it too, and only some calculations include that. It can lie above a calculated one where the gap is indirect or forbidden, or where it is read from a Tauc plot, which depends on the kind of transition that is assumed."], "ground_state": {"method": "r²SCAN", "program": "dft", "energy_above_hull_meV_per_atom": 0, "magnetic_order": "none"}, "notes_on_the_results": {"notes": ["Every transition is moved up by 0.76 eV, which makes the least direct gap 1.99 eV, as in HSE06. The band gap in HSE06 is 1.77 eV, and without phonons nothing is absorbed between the two.", "The transition across r²SCAN's least direct gap, at the zone-boundary point k = (0, 1, 0), is forbidden or nearly so: its Kane energy 2|p|²/m is under 0.01 eV. The first transition at that point whose mean Kane energy is 1 eV or more lies 1.68 eV higher.", "Direct absorption that is under 1 per μm, but can still matter in a thick piece, begins at the least direct gap of 1.99 eV.", "Some polarisation reaches 1 per μm at 2.18 eV, and at 2.79 eV all of them do, a spread of 0.61 eV. By axis, it is first reached at 2.18 eV along a, 2.45 eV along b and 2.79 eV along c.", "Up to 9 eV, the mean ε₂, smoothed by 0.1 eV, has peaks of 10 at 3.8 eV, 7.6 at 5.7 eV, 7.4 at 6.7 eV and 6.6 at 8.3 eV.", "Light of 589 nm lies above the direct gap, so the index there is the real part of a complex one, which we haven't tested and which can change fast with the wavelength. The mean index rises by 0.2188 from 656 to 486 nm, for an Abbe number of 8.1, which doesn't count, since the crystal absorbs at or near those wavelengths.", "Sunlight (AM1.5G) offers 20.6 mA/cm² above the band gap of 1.77 eV, of which a film 500 nm thick on a mirror, with no reflection at its front, absorbs 8.7 by direct transitions. With only the radiative loss of a perfect absorber with that gap, a film's efficiency would be 11.5%.", "The remaining notes are on the crystal's structure and ground state.", "The crystal's relaxation began in space group Pnma with 24 atoms in the primitive cell, and ended within 0.03 Å of the higher symmetry of space group Cmcm."]}, "run_times": {"this_property": ["HSE06 single point with band energies (12 atoms, 81 k-points, bands at 3 k-points): 24 s on 16 vCPUs (AMD EPYC).", "r²SCAN single point with independent-particle optics (12 atoms, 80 k-points, 40-point k-mesh for the optics, 127 bands, k·p interpolation between the k-points): 67 s on 4 vCPUs (AMD EPYC).", "r²SCAN single point with independent-particle optics (12 atoms, 80 k-points, 1 k-point for the optics, 38 empty bands): 22 s on 4 vCPUs (AMD EPYC).", "Together these used 12 vCPU-minutes."]}}